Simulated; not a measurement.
{"material": "amorphous SiO₂/largely crystalline HfO₂ with an oxide layer of 75% Tc and 25% Be", "family": "dipole layers between amorphous silica and largely crystalline hafnia", "design": {"dopant": "Be", "codopant": "Tc", "share": 75}, "added_cations_1e14_per_cm2": {"Be": 1.81, "Tc": 5.44}, "method": "Learned potentials made this structure. NEP89 quenched the two films, and PET-MAD relaxed them, and then, with every mass set to 25 u, melted the middle of the stack at 5000 K, held it at 3200 K for 4.5 ps, cooled it to 1400 K in 9 ps and then to 100 K, and relaxed it. r²SCAN at 500 eV (PAW, Γ point, dipole correction) then relaxed it for up to 12 steps, towards 0.12 eV/Å. Atoms tagged 0 stayed where the potentials put them, and those tagged 2 moved as one body. The undoped stacks' and crystalline oxides' values were calculated beforehand in the DFT code, with the same PAW files. A threshold shift is the vacuum step of a blank, which is the same stack with a layer of HfO₂, less this stack's. In trials with Tc alone, no chain of bonds joined the silica to the hafnia in 8 of 11 cells. The shift of such a cell is that of two separate faces with the oxide between them, and not of a bonded gate stack.", "check_against_measurements": "This method missed its check: for six elements, differences between mean shifts were 0.32 V off, where 0.25 was allowed and predicting no change gives 0.44. That supports a large change's direction, and not its size. The other quantities are unchecked. No measured shift was compared for Be. No measured shift was compared for Tc.", "limits": "There is no silicon channel, gate metal or fixed charge, and the layer was put at the interface by hand. The potentials have no explicit long-range electrostatics. PET-MAD's energies favour large dipoles more than r²SCAN's do, so it probably exaggerates differences between layers. The slab's free faces can set its gap. The melt's height is fixed by an assumed volume for each oxide, which the added thickness mostly repeats.", "note": "This is one small glass. Its step scatters from glass to glass by 0.6 to 1.2 V, depending on the layer, so only the mean of many is a prediction. A state's shares are as the DFT code divides it among the atoms, and another division would give other shares.", "zero_of_the_shifts": "The blank only adds HfO₂ to HfO₂, which should shift nothing, yet its vacuum step lies 0.26 ± 0.05 V from that of the stack with no layer, for an unknown cause. So the zero of these shifts is unsure by about that much, and those from the blank were mostly more negative than the measured ones.", "r2SCAN": {"vacuum_step_hafnia_less_silica_eV": 0.428, "slab_gap_eV": 0.847, "highest_filled_state_shares": {"O": 0.95, "Si": 0.0, "Hf": 0.05, "Be": 0.0, "Tc": 0.0}, "lowest_empty_state_shares": {"O": 0.47, "Si": 0.01, "Hf": 0.0, "Be": 0.02, "Tc": 0.5}, "threshold_shift_V": -2.013, "largest_force_left_eV_per_angstrom": 1.439, "dopants": {"Be": {"effective_coordination_number": 2.85, "oxygen_bond_angstrom": 1.552, "share_of_its_oxygens_on_Si": 0.67, "share_of_its_oxygens_on_Hf": 0.0}, "Tc": {"effective_coordination_number": 3.78, "oxygen_bond_angstrom": 1.721, "share_of_its_oxygens_on_Si": 0.04, "share_of_its_oxygens_on_Hf": 0.38}}, "Si_O_Si_bridges": 45, "oxygens_on_one_Si": 5, "O_O_bonds": 0}, "structure_from_the_learned_potentials": {"cell_angstrom": [10.5, 10.5, 31.0], "elements": "O O Si O O O O Si O O O Si O O O Si O Si Si O O O O O O O Si O Si Si O O O Si O O Si O Si O Si O O O O Si O O Si O Si O O O O Si O O Si O O Si Si O O Si Si O Si Si O O O Hf O Hf O Hf Hf Hf Hf Hf O O O O O Hf O O O O O O O Hf O Hf O Hf O Hf O O Hf O Hf O Hf O O O Hf O O O O Hf O O O O O Hf O Hf Hf O O O Hf O Hf O O O O Hf O Hf O O O O Be O O O O O O Tc Tc O O O O Tc O O O Tc O O O Tc Tc O O O O O O O Be", "tags": "0111011001111001111101001101100101010000011001100000110001111011000011011112221212222212111212112221222111221211112221221212112112111111222221211111111111111111111111111111111", "positions_angstrom": [[8.967, 6.445, 8.17], [6.765, 0.544, 12.782], [2.279, 2.951, 11.696], [4.989, 6.826, 9.657], [9.405, 0.626, 8.056], [8.758, 6.612, 12.391], [9.454, 5.052, 10.407], [9.169, 3.607, 6.301], [5.308, 5.463, 5.342], [8.628, 2.225, 11.905], [6.95, 8.607, 12.35], [7.409, 7.179, 11.746], [4.002, 8.014, 11.64], [7.286, 8.563, 7.934], [1.901, 3.538, 7.583], [0.825, 0.319, 11.864], [8.141, 0.151, 10.394], [2.052, 4.363, 8.963], [9.47, 10.394, 9.494], [2.87, 9.528, 9.722], [4.008, 9.13, 7.423], [3.673, 4.639, 9.043], [6.119, 5.39, 7.775], [0.86, 5.498, 8.843], [4.734, 10.35, 11.431], [9.388, 3.348, 16.669], [3.455, 10.267, 8.418], [9.772, 4.272, 13.008], [3.341, 9.379, 11.243], [6.698, 5.622, 6.223], [3.082, 10.198, 5.261], [0.284, 0.31, 10.354], [2.336, 0.606, 7.594], [5.862, 9.694, 12.796], [7.866, 4.524, 5.876], [1.28, 1.799, 12.28], [9.377, 0.523, 6.429], [7.292, 7.122, 5.867], [1.704, 3.716, 5.98], [3.676, 7.601, 5.127], [1.979, 0.696, 6.0], [2.097, 9.835, 12.129], [6.054, 6.263, 11.96], [3.804, 6.419, 7.307], [4.608, 0.813, 8.941], [2.391, 5.67, 12.702], [6.262, 1.928, 10.666], [8.884, 2.026, 5.977], [8.414, 7.812, 8.844], [9.402, 3.874, 7.886], [4.685, 5.792, 8.498], [0.396, 0.261, 5.852], [1.678, 3.521, 10.301], [2.364, 4.017, 12.909], [2.661, 4.949, 5.417], [9.754, 5.168, 8.791], [0.123, 4.007, 5.619], [0.902, 6.091, 12.138], [7.519, 1.227, 11.461], [3.463, 5.588, 11.441], [7.636, 7.405, 10.181], [7.172, 8.71, 6.3], [9.877, 5.463, 11.971], [3.66, 2.186, 11.203], [8.358, 9.813, 5.931], [4.127, 9.036, 5.806], [3.829, 6.07, 5.724], [2.122, 2.226, 5.424], [4.658, 6.604, 11.214], [4.806, 1.321, 10.49], [5.762, 9.239, 5.634], [9.629, 8.811, 9.184], [6.31, 10.121, 19.874], [7.236, 3.218, 20.533], [9.03, 1.907, 19.917], [3.84, 9.386, 24.338], [0.338, 5.504, 25.818], [2.087, 1.549, 25.441], [3.608, 8.19, 20.294], [7.335, 4.142, 24.348], [5.559, 5.896, 21.757], [2.088, 6.801, 25.446], [9.078, 5.552, 23.866], [7.34, 7.949, 25.873], [9.075, 0.301, 23.855], [0.337, 7.947, 25.869], [3.99, 9.652, 21.879], [0.337, 4.138, 24.343], [7.291, 9.662, 22.204], [1.963, 7.077, 20.116], [9.081, 4.318, 20.333], [5.59, 8.271, 24.057], [7.39, 1.7, 21.919], [2.086, 5.551, 23.863], [7.349, 6.916, 22.115], [0.285, 8.326, 20.427], [7.335, 2.696, 25.87], [7.337, 9.387, 24.338], [9.084, 3.025, 24.054], [9.082, 5.75, 21.775], [9.086, 8.271, 24.054], [0.336, 9.386, 24.34], [7.332, 0.254, 25.812], [9.018, 7.123, 20.267], [7.466, 8.329, 20.669], [0.329, 9.666, 22.182], [9.083, 1.551, 25.44], [5.586, 3.025, 24.057], [2.102, 0.481, 21.667], [5.589, 5.553, 23.864], [9.095, 9.648, 20.264], [0.312, 6.926, 21.98], [0.358, 3.172, 20.528], [3.822, 1.689, 22.055], [3.839, 0.252, 25.811], [2.089, 3.022, 24.051], [0.338, 2.695, 25.864], [9.105, 0.525, 21.699], [5.584, 0.302, 23.853], [3.838, 7.946, 25.868], [7.302, 4.413, 22.214], [2.088, 8.272, 24.054], [2.004, 9.58, 20.218], [5.589, 6.8, 25.451], [8.681, 0.829, 17.204], [3.839, 3.172, 20.579], [5.585, 1.547, 25.441], [5.517, 2.012, 20.242], [3.844, 4.42, 22.222], [0.329, 0.254, 25.811], [5.578, 0.624, 21.746], [2.176, 1.87, 20.153], [2.024, 5.777, 21.746], [4.1, 6.547, 18.511], [1.879, 2.764, 16.221], [0.306, 1.676, 21.865], [7.334, 5.505, 25.828], [9.086, 6.802, 25.45], [3.834, 2.694, 25.87], [3.838, 4.138, 24.345], [2.084, 0.299, 23.858], [5.577, 4.522, 20.287], [3.837, 5.504, 25.82], [3.753, 6.914, 21.9], [9.232, 2.917, 13.082], [10.155, 10.25, 12.865], [7.394, 3.015, 18.352], [4.795, 9.147, 13.817], [2.016, 6.688, 16.744], [2.051, 4.349, 20.332], [10.089, 6.668, 15.837], [3.66, 6.378, 16.848], [9.948, 6.55, 17.514], [0.403, 2.438, 18.468], [0.43, 10.493, 15.594], [2.535, 0.601, 17.611], [6.854, 8.609, 17.642], [5.796, 9.798, 18.181], [5.632, 7.554, 20.347], [0.28, 5.195, 18.156], [4.188, 9.185, 18.407], [2.138, 2.21, 17.777], [0.013, 8.054, 18.33], [0.322, 4.397, 22.228], [4.501, 7.543, 15.798], [8.938, 2.33, 17.921], [9.63, 0.194, 14.564], [3.054, 6.68, 13.767], [3.524, 3.088, 18.353], [5.781, 0.608, 17.146], [8.359, 9.706, 15.004], [8.304, 6.27, 17.796], [9.222, 1.881, 14.398], [3.975, 4.816, 16.319], [4.047, 7.792, 14.303]]}, "structure_after_r2SCAN": {"cell_angstrom": [10.5, 10.5, 31.0], "elements": "O O Si O O O O Si O O O Si O O O Si O Si Si O O O O O O O Si O Si Si O O O Si O O Si O Si O Si O O O O Si O O Si O Si O O O O Si O O Si O O Si Si O O Si Si O Si Si O O O Hf O Hf O Hf Hf Hf Hf Hf O O O O O Hf O O O O O O O Hf O Hf O Hf O Hf O O Hf O Hf O Hf O O O Hf O O O O Hf O O O O O Hf O Hf Hf O O O Hf O Hf O O O O Hf O Hf O O O O Be O O O O O O Tc Tc O O O O Tc O O O Tc O O O Tc Tc O O O O O O O Be", "tags": "0111011001111001111101001101100101010000011001100000110001111011000011011112221212222212111212112221222111221211112221221212112112111111222221211111111111111111111111111111111", "positions_angstrom": [[8.967, 6.445, 8.17], [6.677, 0.565, 12.766], [2.258, 2.94, 11.687], [5.002, 6.807, 9.665], [9.405, 0.626, 8.056], [8.794, 6.663, 12.362], [9.433, 5.059, 10.39], [9.169, 3.607, 6.301], [5.308, 5.463, 5.342], [8.586, 2.207, 11.993], [6.967, 8.647, 12.357], [7.425, 7.22, 11.747], [3.966, 7.997, 11.596], [7.286, 8.563, 7.934], [1.901, 3.538, 7.583], [0.804, 0.301, 11.923], [8.101, 0.194, 10.387], [2.048, 4.362, 8.962], [9.438, 10.406, 9.51], [2.841, 9.542, 9.711], [4.008, 9.13, 7.423], [3.664, 4.643, 9.039], [6.119, 5.39, 7.775], [0.86, 5.498, 8.843], [4.713, 10.332, 11.406], [8.816, 3.507, 16.807], [3.455, 10.267, 8.418], [9.798, 4.322, 12.959], [3.32, 9.369, 11.227], [6.698, 5.622, 6.223], [3.082, 10.198, 5.261], [0.221, 0.291, 10.43], [2.336, 0.606, 7.594], [5.83, 9.688, 12.798], [7.866, 4.524, 5.876], [1.268, 1.793, 12.277], [9.377, 0.523, 6.429], [7.292, 7.122, 5.867], [1.704, 3.716, 5.98], [3.676, 7.601, 5.127], [1.979, 0.696, 6.0], [2.084, 9.817, 12.131], [6.082, 6.302, 11.971], [3.804, 6.419, 7.307], [4.608, 0.813, 8.941], [2.385, 5.662, 12.671], [6.233, 1.964, 10.671], [8.884, 2.026, 5.977], [8.414, 7.812, 8.844], [9.402, 3.874, 7.886], [4.685, 5.792, 8.498], [0.396, 0.261, 5.852], [1.665, 3.513, 10.291], [2.331, 4.015, 12.894], [2.661, 4.949, 5.417], [9.754, 5.168, 8.791], [0.123, 4.007, 5.619], [0.929, 6.092, 12.025], [7.471, 1.245, 11.479], [3.526, 5.544, 11.475], [7.629, 7.428, 10.178], [7.172, 8.71, 6.3], [9.889, 5.504, 11.925], [3.636, 2.175, 11.196], [8.358, 9.813, 5.931], [4.127, 9.036, 5.806], [3.829, 6.07, 5.724], [2.122, 2.226, 5.424], [4.679, 6.601, 11.229], [4.792, 1.319, 10.491], [5.762, 9.239, 5.634], [9.614, 8.824, 9.194], [5.936, 10.717, 19.97], [6.723, 3.86, 20.904], [8.551, 2.501, 20.292], [3.328, 10.036, 24.657], [-0.173, 6.155, 26.137], [1.576, 2.199, 25.76], [3.096, 8.844, 20.581], [6.824, 4.792, 24.667], [5.054, 6.57, 22.059], [1.577, 7.452, 25.765], [8.567, 6.202, 24.185], [6.829, 8.6, 26.192], [8.564, 0.951, 24.174], [-0.174, 8.597, 26.187], [3.513, 10.288, 22.184], [-0.174, 4.789, 24.662], [6.752, 10.261, 22.43], [1.438, 7.733, 20.476], [8.572, 4.928, 20.699], [5.079, 8.921, 24.376], [6.874, 2.337, 22.273], [1.575, 6.201, 24.181], [6.858, 7.56, 22.293], [-0.18, 9.005, 20.901], [6.824, 3.347, 26.189], [6.826, 10.038, 24.657], [8.573, 3.675, 24.373], [8.594, 6.397, 22.1], [8.575, 8.922, 24.373], [-0.175, 10.037, 24.658], [6.821, 0.905, 26.131], [8.654, 7.74, 20.577], [6.996, 8.93, 20.764], [-0.187, 10.318, 22.536], [8.572, 2.201, 25.759], [5.074, 3.675, 24.375], [1.602, 1.156, 22.011], [5.078, 6.204, 24.183], [8.627, 10.276, 20.588], [-0.175, 7.577, 22.398], [-0.148, 3.785, 20.932], [3.322, 2.329, 22.361], [3.328, 0.902, 26.13], [1.578, 3.672, 24.37], [-0.174, 3.345, 26.182], [8.572, 1.145, 22.031], [5.073, 0.952, 24.171], [3.327, 8.596, 26.187], [6.784, 5.063, 22.545], [1.576, 8.922, 24.373], [1.504, 10.241, 20.607], [5.078, 7.451, 25.77], [7.936, 1.288, 17.95], [3.326, 3.806, 20.915], [5.074, 2.198, 25.76], [5.021, 2.633, 20.579], [3.324, 5.069, 22.532], [-0.182, 0.904, 26.13], [5.104, 1.21, 22.048], [1.605, 2.532, 20.466], [1.532, 6.426, 22.076], [3.329, 7.45, 18.628], [1.357, 3.716, 16.547], [-0.208, 2.303, 22.254], [6.823, 6.155, 26.147], [8.575, 7.452, 25.769], [3.323, 3.344, 26.189], [3.326, 4.788, 24.664], [1.573, 0.949, 24.177], [5.063, 5.161, 20.612], [3.326, 6.154, 26.139], [3.253, 7.571, 22.21], [9.259, 2.977, 13.08], [10.197, 10.268, 13.031], [6.931, 3.778, 18.684], [4.752, 9.121, 13.782], [1.352, 6.509, 16.896], [1.515, 5.003, 20.646], [9.086, 8.167, 16.311], [2.996, 6.897, 17.033], [8.95, 7.951, 17.99], [-0.172, 3.365, 18.777], [0.138, 10.568, 15.914], [1.825, 1.446, 17.797], [5.706, 9.965, 17.085], [5.042, 10.821, 18.372], [5.089, 8.191, 20.596], [-1.258, 6.293, 18.239], [3.519, 10.104, 18.814], [1.548, 3.067, 18.069], [-0.304, 9.006, 18.718], [-0.175, 5.048, 22.56], [3.435, 8.202, 15.863], [8.368, 2.869, 18.298], [9.607, 0.409, 14.665], [2.96, 6.699, 13.744], [2.971, 3.845, 18.698], [4.803, 1.916, 17.872], [8.107, 10.314, 15.034], [7.333, 8.458, 18.563], [9.541, 2.127, 14.462], [3.909, 5.516, 16.694], [3.734, 7.962, 14.331]]}, "run_times": ["melt and quench of 2 cells with the learned potential PET-MAD, 64 runs (175 atoms): 2,237 to 7,540 s each on 4 vCPUs (AMD EPYC, Intel Xeon).", "r²SCAN relaxation, 126 runs (175 atoms): 213 to 1,659 s each on 16 vCPUs (AMD EPYC, Intel Xeon).", "HSE06 single point, 3 runs (175 atoms): 982 to 1,616 s each on 16 vCPUs (AMD EPYC, Intel Xeon)."]}